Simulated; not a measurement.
{"formula": "CoTiO3", "space_group": "R-3", "property": "relaxed structure and ground state", "method": {"name": "PBE+U (U = 3.32 eV on Co)", "program": "dft", "in_general": "The crystal is relaxed with density functional theory in a plane-wave PAW code, using PBE+U, with spin. That is PBE, a GGA functional, with Dudarev's U of 2.4 eV on V, 2.8 eV on Cr, 3.9 eV on Mn, 3.5 eV on Fe, 3.32 eV on Co, 6.2 eV on Ni, 4.38 eV on Mo and 6.2 eV on W. DFT starts from a learned potential's guess (PET-MAD or PET-OMat) where that lies near the starting structure, and from the starting structure too where the guess goes far. A few collinear magnetic orders are tried wherever a moment survives, and the relaxation keeps the starting symmetry unless such an order, or an order of the orbitals, lowers it. All this is at 0 K, for perfectly ordered crystals, without zero-point energy, spin–orbit coupling or long-range dispersion forces. Each U acts on the metal's d orbitals, made orthogonal to its neighbours' orbitals. The values are those that Wang et al. use (2021, Sci. Rep. 11, 15496), but we refitted V's, Cr's and Fe's to measured enthalpies, since theirs act on other orbitals and are too strong on these. With a U the d electrons can settle in several states, so the DFT code searches for the lowest within the cell. Where its orbitals have less symmetry than the crystal, the atoms are free to follow.", "caveats": ["The reference energies of O₂, F₂, Cl₂ and each metal with a U, and most values of U, were fitted to measured formation enthalpies, which may have included this crystal's."]}, "caution": "Some of these results are doubtful; see the notes after them.", "values": {"volume_Å3_per_atom": 10.62, "density_g_per_cm3": 4.84, "formation_energy_eV_per_atom": -2.535, "band_gap_eV": 2.62, "least_direct_gap_eV": 2.67, "magnetic_order": "antiferromagnetic", "net_spin_moment_μB_per_formula_unit": 0.0, "largest_atomic_spin_moment_μB": 2.55}, "structure": {"cell": {"a": 5.112, "c": 14.073}, "sites": [["Co", "6c", 0, 0, 0.1436], ["Ti", "6c", 0, 0, 0.3555], ["O", "18f", 0.0164, 0.371, 0.921]], "relaxed_in": "PBE+U (U = 3.32 eV on Co)", "starting_structure": "a measured one from the Crystallography Open Database", "before_relaxation": {"space_group": "R-3", "cell": {"a": 5.065, "c": 13.92}, "sites": [["Co", "6c", 0, 0, 0.1451], ["Ti", "6c", 0, 0, 0.3535], ["O", "18f", 0.0203, 0.3777, 0.9217]]}}, "measured": ["Measured at an unlisted temperature: a = 5.065 Å and c = 13.920 Å (Newnham et al., Acta Crystallographica 17, 240, 1964; COD 2310633). The relaxed volume is 3.0% larger. In the measured cell, the relaxed fractional coordinates put every atom within 0.04 Å of its measured place."], "notes_on_the_results": {"notes": ["Relaxed CoTiO₃: space group R-3, 10 atoms in the primitive cell, 10.62 Å³ per atom, 4.84 g/cm³", "Neighbours: Co has 6 O (3 at 2.07 and 3 at 2.21 Å) [CoO₆ octahedron, angles 76 to 102°]. Ti has 6 O (3 at 1.88 and 3 at 2.12 Å) [TiO₆ octahedron, uneven bonds, angles 80 to 103°]. O has 2 Ti at 1.88 and 2.12 Å and 2 Co at 2.07 and 2.21 Å. The shortest Co–Ti distance is 2.98 Å, Ti–Ti 3.02 Å and Co–Co 3.02 Å.", "Formation energy: −2.535 eV per atom, from Co's fitted energy, hcp Ti (space group P6_3/mmc) and O₂'s fitted energy.", "Magnetism: antiferromagnetic, with no net moment. Spins are parallel out to 3.02 Å, and opposed in all of the Co–Co pairs at 4.04 Å and in none at 5.11 Å. The moments within atomic spheres, whose radii are about 0.4 of each atom's shortest bond and so grow with it, are Co ±2.55, Ti ±0.04, O ±0.05 μB.", "This is the lowest state found from nine collinear starts. On the structure relaxed from parallel spins, rougher runs with fewer k-points give the states these energies in meV per Co, by the share of Co–Co pairs that are opposed: this order (none at 3.02 Å and all at 4.04 Å), −4.4; 1/3 at 3.02 Å and none at 4.04 Å, −0.7; parallel, 0; 1/3 at 3.02 Å and all at 4.04 Å, +0.2; all at 3.02 Å and all at 4.04 Å, +4.1. With the full k-points, and relaxed only where that promised a gain, this state lies 4.4 meV per Co below parallel spins. This order promised next to none, so its structure is the one to which the parallel start relaxed. The list leaves out further states, from +1.4 up.", "Occupations of the d shells' natural orbitals, out of 1 for each spin, with U = 3.32 eV on Co: Co, majority 1.00 × 3, 0.99 × 2 and minority 0.99 × 2, 0.13 × 2, 0.05.", "These electrons may settle in several states, and this is the lowest that a search found in this cell.", "Band gap (PBE+U): 2.62 eV, indirect. The least direct gap is 2.67 eV. That is in the zone of the magnetic cell, which is twice as large as the crystal's primitive cell and folds its bands."]}, "run_times": {"this_calculation": ["PBE+U single point, 16 runs: from 8 s (10 atoms, 98 k-points, spin-polarised) to 41 s (10 atoms, 8×8×8 k-mesh, spin-polarised) on 4 vCPUs (Intel Xeon), summing to 5.0 min.", "PBE+U single point (20 atoms, 256 k-points, spin-polarised): 11 s on 16 vCPUs (Intel Xeon).", "PBE+U search for the lowest filling of the orbitals, 2 runs (spin-polarised, light settings): 8 s (20 atoms, 16 k-points) and 16 s (10 atoms, 3×3×3 k-mesh) on 4 vCPUs (Intel Xeon).", "PBE+U relaxation (10 atoms, 98 k-points, spin-polarised, 8 steps): 54 s on 4 vCPUs (Intel Xeon).", "PBE+U single point with band energies, 2 runs (20 atoms, 256 k-points, spin-polarised): 15 s (bands at 46 k-points) and 25 s (bands at 23 k-points) on 16 vCPUs (Intel Xeon).", "Together these used 39 vCPU-minutes."]}}